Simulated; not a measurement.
{"formula": "Sm2Zn(SO4)2(TeO3)2", "space_group": "P-1", "property": "band gap under pressure", "method": {"name": "r²SCAN, from cells of slightly less and more volume with the shape and atoms relaxed, at 0 K", "program": "our DFT code", "known_error": "In our tests of r²SCAN on nine mostly stiff crystals without moments, the gap's dE/d ln V was on average 1.0 eV from the measured one and its dE/dP 7 meV per GPa, though a soft crystal's error per GPa can be many times that; none of those tests used our PAW files with 4f in the core."}, "notes": ["The slopes leave out spin–orbit coupling, which can change them.", "The remaining notes are on the crystal's structure and ground state.", "Sm is calculated as trivalent, with its 4f electrons held in the core, so their moment and levels are left out. Its PAW file is pslibrary's, regenerated with an added f projector that was set by agreement with VASP.", "Sm's empty 4f level may really lie below the conduction band, and narrow the gap.", "The gap in r²SCAN is usually too narrow, unless a real 4f level lies inside it.", "The ground state's values with spin–orbit coupling are our DFT code's without it, plus the changes that VASP finds in r²SCAN, since our DFT code can't add it with our PAW files that hold 4f electrons in the core."], "structure": {"cell": {"a": 5.314, "b": 7.912, "c": 8.184, "alpha": 64.3, "beta": 73.12, "gamma": 85.99}, "sites": [["Sm", "2i", 0.0834, 0.2507, 0.5168], ["Zn", "1a", 0, 0, 0], ["Te", "2i", 0.4815, 0.7312, 0.1573], ["S", "2i", 0.2312, 0.7521, 0.7529], ["O", "2i", 0.0964, 0.5918, 0.7591], ["O", "2i", 0.1256, 0.774, 0.929], ["O", "2i", 0.1786, 0.9205, 0.5893], ["O", "2i", 0.2497, 0.9241, 0.1628], ["O", "2i", 0.2542, 0.5647, 0.3911], ["O", "2i", 0.2813, 0.1908, 0.7543], ["O", "2i", 0.4835, 0.2707, 0.281]], "relaxed_in": "r²SCAN", "starting_structure": "a calculated one from the Materials Project"}, "values": {"gap_slope_with_pressure_meV_per_GPa": null, "gap_slope_with_log_volume_eV": null, "least_direct_gap_slope_with_log_volume_eV": null, "hydrostatic_bulk_modulus_GPa": null}, "ground_state": {"method": "r²SCAN", "program": "our DFT code", "energy_above_hull_meV_per_atom": 0, "band_gap_eV": 4.6, "band_gap_with_spin_orbit_eV": 4.56, "magnetic_order_without_4f_moments": "none"}, "notes_on_the_results": {"notes": ["Under pressure the structure rearranges, with atoms moving by up to 0.15 Å, so the numbers that follow may be far off, and don't count as results. With 2% less and more volume (steps of 0.02 in ln V), and the shape and atoms relaxed, the pressure changes by +0.93 and −0.77 GPa, which is a bulk modulus of 42.6 GPa. Each 1% of volume changes a by 0.38%, b by 0.16% and c by 0.27%, and the angles too. The r²SCAN gap changes by −21 meV when squeezed and by +45 meV when stretched. Those make no single slope. The squeezed side alone gives a dE/d ln V of 1.05 eV and the stretched side 2.27, and neither counts as a result. The least direct gap changes by −7 meV when squeezed and by +14 meV when stretched, so its dE/d ln V is 0.53 eV and its dE/dP is −12.4 meV per GPa."]}, "run_times": {"this_property": ["Our DFT code, r²SCAN relaxation in a fixed cell, 11 runs (21 atoms, 140 k-points): from 33 s (3 steps) to 59 s (7 steps) on 16 vCPUs (AMD EPYC), summing to 8.8 min.", "Our DFT code, r²SCAN single point with band energies, 3 runs (21 atoms, 45 k-points, bands at 67 k-points): 12 to 17 s each on 16 vCPUs (AMD EPYC), summing to 41 s.", "Together these used 2.5 vCPU-hours."]}}